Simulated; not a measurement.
{"material": "amorphous SiO₂/largely crystalline HfO₂ with an oxide layer of 50% Gd and 50% P", "family": "dipole layers between amorphous silica and largely crystalline hafnia", "design": {"dopant": "P", "codopant": "Gd", "share": 50}, "added_cations_1e14_per_cm2": {"Gd": 3.63, "P": 3.63}, "method": "Learned potentials made this structure. NEP89 quenched the two films, and PET-MAD relaxed them, and then, with every mass set to 25 u, melted the middle of the stack at 5000 K, held it at 3200 K for 4.5 ps, cooled it to 1400 K in 9 ps and then to 100 K, and relaxed it. r²SCAN in VASP at 420 eV (PAW, Γ point, dipole correction) then relaxed it for up to 12 steps, towards 0.12 eV/Å. Atoms tagged 0 stayed where the potentials put them, and those tagged 2 moved as one body. A threshold shift is the vacuum step of a blank, which is the same stack with a layer of HfO₂, less this stack's. The learned potential is poor for open 4f shells, so it melted Y in place of Gd, and only the DFT relaxation tells the two apart. There Gd is trivalent, with its 4f electrons held in the core, so their levels are left out of the gap. In trials with P alone, no chain of bonds joined the silica to the hafnia in 3 of 16 cells. The shift of such a cell is that of two separate faces with the oxide between them, and not of a bonded gate stack. Our DFT code has no PAW file of Eu, Gd or Yb with 4f in the core, so VASP calculated these cells. The undoped ones are our DFT code's.", "check_against_measurements": "This method missed its check: for six elements, differences between mean shifts were 0.32 V off, where 0.25 was allowed and predicting no change gives 0.44. That supports a large change's direction, and not its size. The other quantities are unchecked. Measured with Gd alone, in other stacks: about −0.35 V from a cap of unknown dose, though +0.11 V without the gate's silicon overlayer (Caraveo-Frescas et al., Applied Physics Letters, 2012). No measured shift was compared for P.", "limits": "There is no silicon channel, gate metal or fixed charge, and the layer was put at the interface by hand. The potentials have no explicit long-range electrostatics. PET-MAD's energies favour large dipoles more than r²SCAN's do, so it probably exaggerates differences between layers. The slab's free faces can set its gap. The melt's height is fixed by an assumed volume for each oxide, which the added thickness mostly repeats.", "note": "This is one small glass. Its step scatters from glass to glass by 0.6 to 1.2 V, depending on the layer, so only the mean of many is a prediction. A state's shares are of its weight inside VASP's PAW spheres, and another division would give other shares.", "zero_of_the_shifts": "The blank only adds HfO₂ to HfO₂, which should shift nothing, yet its vacuum step lies 0.26 ± 0.05 V from that of the stack with no layer, for an unknown cause. So the zero of these shifts is unsure by about that much, and those from the blank were mostly more negative than the measured ones.", "threshold_shift_of_all_cells_V": {"mean": -0.364, "standard_error": 0.089, "cells": 127, "mean_from_the_stack_with_no_layer": -0.092}, "r2SCAN": {"vacuum_step_hafnia_less_silica_eV": -0.716, "slab_gap_eV": 4.094, "highest_filled_state_shares": {"O": 0.93, "Si": 0.0, "Hf": 0.04, "Gd": 0.02, "P": 0.0}, "lowest_empty_state_shares": {"O": 0.58, "Si": 0.41, "Hf": 0.0, "Gd": 0.01, "P": 0.0}, "threshold_shift_V": -0.259, "largest_force_left_eV_per_angstrom": 0.334, "dopants": {"Gd": {"effective_coordination_number": 4.91, "oxygen_bond_angstrom": 2.25, "share_of_its_oxygens_on_Si": 0.16, "share_of_its_oxygens_on_Hf": 0.58}, "P": {"effective_coordination_number": 3.97, "oxygen_bond_angstrom": 1.535, "share_of_its_oxygens_on_Si": 0.06, "share_of_its_oxygens_on_Hf": 0.56}}, "Si_O_Si_bridges": 45, "oxygens_on_one_Si": 5, "O_O_bonds": 0}, "structure_from_the_learned_potentials": {"cell_angstrom": [10.5, 10.5, 30.0], "elements": "O O O O O O Si O Si Si Si O O O O O Si Si Si O O O O O O Si Si Si O O O Si O O O O Si O O O O Si O O O O Si Si O O Si Si O O Si O O O O O Si Si Si Si O O O Si O O O Si O O Hf O O Hf O Hf O O O Hf O Hf O O O O Hf O Hf Hf Hf Hf O O O O O O Hf O O O Hf O Hf O O O O Hf O O Hf Hf O O O Hf O O Hf O Hf O O O Hf Hf O O O Hf Hf O O O O Hf O O O O O O Gd P O O O O Gd O O Gd O O P O P O Gd O O P", "tags": "101110011011010001010010011000100001011110010000100011110011111001010101211122122221221112212111211211222111121122221212211221122111221221112221111111111111111111111111", "positions_angstrom": [[8.032, 2.671, 9.918], [5.072, 6.774, 6.546], [5.854, 5.973, 9.916], [8.248, 4.623, 11.81], [0.918, 7.597, 14.418], [7.881, 7.636, 6.209], [1.552, 8.604, 6.551], [6.252, 8.538, 10.874], [4.339, 5.39, 9.796], [4.148, 9.952, 6.384], [9.004, 0.671, 13.001], [3.458, 6.306, 10.782], [2.979, 3.093, 6.453], [3.83, 2.147, 12.365], [3.766, 5.393, 8.276], [9.77, 1.144, 8.641], [4.413, 2.364, 6.685], [6.741, 10.012, 11.322], [8.202, 1.289, 9.044], [4.326, 3.864, 10.342], [1.189, 4.68, 8.035], [5.832, 3.13, 6.377], [2.537, 10.304, 12.292], [2.469, 7.542, 7.416], [9.342, 5.638, 5.488], [0.759, 7.009, 12.902], [3.895, 0.609, 11.885], [9.357, 4.074, 5.934], [6.7, 7.83, 8.4], [0.802, 9.751, 7.415], [0.928, 8.242, 11.887], [0.252, 5.694, 8.896], [4.373, 0.968, 5.836], [9.897, 6.681, 7.896], [2.63, 5.498, 5.953], [8.204, 6.916, 10.595], [3.447, 0.871, 8.838], [8.651, 2.092, 12.356], [0.789, 10.018, 10.095], [6.234, 2.996, 11.91], [9.742, 6.406, 12.965], [7.42, 2.819, 6.657], [1.883, 1.278, 8.655], [4.292, 4.742, 12.775], [0.444, 3.66, 5.847], [4.423, 2.023, 8.273], [1.805, 4.212, 6.578], [0.62, 0.262, 8.654], [7.858, 10.071, 12.535], [3.784, 10.035, 7.976], [9.432, 7.019, 6.355], [6.34, 7.835, 6.823], [5.401, 0.005, 12.146], [0.25, 5.738, 10.405], [6.774, 7.306, 9.934], [1.873, 5.861, 12.764], [8.34, 2.939, 5.248], [7.462, 1.465, 7.59], [4.01, 7.397, 13.161], [3.875, 0.542, 10.297], [4.68, 3.447, 11.882], [8.324, 6.22, 12.104], [3.442, 6.112, 12.419], [3.541, 6.37, 7.001], [8.438, 3.956, 7.333], [7.436, 0.18, 9.986], [2.795, 9.296, 5.679], [7.788, 3.137, 11.468], [5.598, 9.187, 6.259], [10.442, 0.147, 12.498], [0.24, 7.899, 5.812], [1.077, 9.827, 11.687], [7.803, 2.967, 22.733], [6.151, 7.949, 17.866], [2.497, 6.407, 20.592], [8.872, 10.013, 19.07], [7.802, 9.968, 22.734], [3.964, 1.214, 23.231], [5.118, 10.276, 14.889], [1.299, 6.463, 24.326], [7.846, 1.216, 24.691], [10.331, 6.465, 22.932], [10.33, 2.964, 22.934], [7.671, 3.135, 20.633], [2.594, 4.713, 24.702], [1.299, 2.963, 24.326], [3.739, 8.286, 21.155], [3.571, 2.881, 18.891], [1.026, 2.838, 18.707], [7.846, 4.715, 24.689], [6.553, 2.962, 24.32], [3.611, 9.896, 19.104], [9.216, 4.714, 23.218], [2.251, 2.94, 20.542], [1.633, 8.723, 15.9], [7.757, 9.806, 20.665], [0.153, 1.213, 24.746], [1.213, 4.732, 20.617], [6.513, 4.949, 20.471], [5.407, 1.212, 24.752], [6.062, 2.699, 19.502], [6.023, 10.335, 19.906], [1.299, 9.962, 24.326], [0.152, 4.714, 24.748], [2.553, 6.467, 22.744], [8.989, 4.682, 21.124], [10.233, 4.599, 19.018], [1.686, 5.323, 16.05], [4.745, 1.176, 19.157], [10.329, 9.963, 22.935], [1.026, 1.285, 20.804], [3.646, 1.241, 21.007], [5.077, 9.963, 22.939], [6.553, 6.462, 24.319], [2.594, 1.216, 24.703], [5.406, 8.212, 24.751], [4.978, 8.415, 19.464], [9.216, 1.214, 23.219], [0.985, 10.16, 18.911], [2.551, 2.968, 22.743], [7.804, 6.467, 22.733], [4.937, 4.58, 19.163], [2.942, 7.375, 16.855], [2.594, 8.216, 24.7], [3.966, 8.213, 23.229], [6.567, 7.997, 20.624], [7.864, 6.441, 20.654], [5.406, 4.713, 24.751], [7.845, 8.215, 24.688], [1.609, 6.036, 18.511], [2.22, 9.975, 20.563], [10.137, 1.182, 19.166], [0.152, 8.212, 24.748], [5.077, 2.963, 22.939], [3.146, 9.97, 16.338], [6.553, 9.962, 24.321], [9.217, 8.213, 23.218], [9.156, 6.359, 19.145], [8.66, 1.224, 21.019], [9.04, 8.214, 21.113], [5.078, 6.462, 22.937], [3.964, 4.713, 23.23], [2.551, 9.969, 22.744], [3.754, 4.566, 20.987], [7.911, 6.841, 16.434], [4.164, 6.527, 19.39], [3.597, 1.808, 15.642], [5.552, 6.845, 15.718], [9.875, 6.201, 15.766], [6.465, 6.74, 16.932], [3.581, 4.902, 17.431], [9.048, 0.909, 14.625], [9.721, 1.135, 17.079], [0.55, 2.352, 15.348], [10.26, 8.294, 18.994], [1.333, 8.069, 20.505], [6.239, 5.454, 17.771], [5.748, 8.146, 14.026], [7.212, 6.851, 13.056], [0.601, 10.354, 15.42], [4.274, 0.457, 15.958], [0.176, 7.902, 16.912], [10.249, 1.104, 15.658], [9.983, 4.641, 17.123], [2.144, 3.098, 16.704], [8.972, 2.992, 19.161], [5.125, 0.741, 17.235], [2.486, 5.968, 17.194]]}, "structure_after_r2SCAN": {"cell_angstrom": [10.5, 10.5, 30.0], "elements": "O O O O O O Si O Si Si Si O O O O O Si Si Si O O O O O O Si Si Si O O O Si O O O O Si O O O O Si O O O O Si Si O O Si Si O O Si O O O O O Si Si Si Si O O O Si O O O Si O O Hf O O Hf O Hf O O O Hf O Hf O O O O Hf O Hf Hf Hf Hf O O O O O O Hf O O O Hf O Hf O O O O Hf O O Hf Hf O O O Hf O O Hf O Hf O O O Hf Hf O O O Hf Hf O O O O Hf O O O O O O Gd P O O O O Gd O O Gd O O P O P O Gd O O P", "tags": "101110011011010001010010011000100001011110010000100011110011111001010101211122122221221112212111211211222111121122221212211221122111221221112221111111111111111111111111", "positions_angstrom": [[8.033, 2.632, 9.956], [5.072, 6.774, 6.546], [5.855, 5.912, 9.872], [8.28, 4.525, 11.83], [0.963, 7.296, 14.436], [7.881, 7.636, 6.209], [1.552, 8.604, 6.551], [6.213, 8.485, 10.821], [4.342, 5.331, 9.792], [4.148, 9.952, 6.384], [8.986, 0.518, 12.966], [3.469, 6.256, 10.775], [2.979, 3.093, 6.453], [3.809, 2.086, 12.382], [3.766, 5.393, 8.276], [9.77, 1.144, 8.641], [4.413, 2.364, 6.685], [6.734, 9.945, 11.268], [8.202, 1.289, 9.044], [4.327, 3.805, 10.336], [1.189, 4.68, 8.035], [5.832, 3.13, 6.377], [2.564, 10.207, 12.261], [2.469, 7.542, 7.416], [9.342, 5.638, 5.488], [0.726, 6.895, 12.886], [3.904, 0.553, 11.881], [9.357, 4.074, 5.934], [6.7, 7.83, 8.4], [0.802, 9.751, 7.415], [0.89, 8.199, 11.962], [0.252, 5.694, 8.896], [4.373, 0.968, 5.836], [9.897, 6.681, 7.896], [2.63, 5.498, 5.953], [8.177, 6.835, 10.587], [3.447, 0.871, 8.838], [8.579, 1.978, 12.434], [0.801, 9.974, 10.082], [6.216, 2.957, 11.926], [9.699, 6.343, 12.932], [7.42, 2.819, 6.657], [1.883, 1.278, 8.655], [4.246, 4.666, 12.766], [0.444, 3.66, 5.847], [4.423, 2.023, 8.273], [1.805, 4.212, 6.578], [0.62, 0.262, 8.654], [7.897, 9.927, 12.423], [3.784, 10.035, 7.976], [9.432, 7.019, 6.355], [6.34, 7.835, 6.823], [5.435, 0.012, 12.08], [0.236, 5.745, 10.403], [6.761, 7.25, 9.916], [1.804, 5.726, 12.648], [8.34, 2.939, 5.248], [7.462, 1.465, 7.59], [3.914, 7.272, 13.205], [3.861, 0.551, 10.293], [4.658, 3.378, 11.885], [8.296, 6.127, 12.084], [3.381, 6.015, 12.398], [3.541, 6.37, 7.001], [8.438, 3.956, 7.333], [7.432, 0.141, 9.934], [2.795, 9.296, 5.679], [7.775, 3.052, 11.519], [5.598, 9.187, 6.259], [10.475, 0.153, 12.466], [0.24, 7.899, 5.812], [1.085, 9.768, 11.682], [7.691, 2.356, 22.693], [6.084, 7.239, 17.86], [2.432, 5.82, 20.57], [8.824, 9.429, 19.058], [7.691, 9.357, 22.694], [3.853, 0.603, 23.19], [5.154, 10.023, 14.807], [1.187, 5.852, 24.286], [7.735, 0.605, 24.65], [10.219, 5.854, 22.892], [10.218, 2.353, 22.894], [7.589, 2.533, 20.6], [2.482, 4.102, 24.662], [1.188, 2.352, 24.286], [3.673, 7.7, 21.112], [3.486, 2.298, 18.861], [0.947, 2.243, 18.734], [7.734, 4.104, 24.649], [6.442, 2.351, 24.28], [3.552, 9.296, 19.056], [9.105, 4.103, 23.178], [2.177, 2.334, 20.511], [1.534, 8.325, 15.988], [7.673, 9.21, 20.628], [0.041, 0.602, 24.706], [1.144, 4.136, 20.563], [6.448, 4.354, 20.372], [5.295, 0.601, 24.711], [5.963, 2.083, 19.522], [5.965, 9.716, 19.799], [1.188, 9.351, 24.286], [0.041, 4.103, 24.708], [2.441, 5.856, 22.704], [8.893, 4.081, 21.102], [10.155, 3.991, 19.019], [1.66, 4.987, 16.024], [4.662, 0.58, 19.125], [10.217, 9.352, 22.895], [0.954, 0.653, 20.759], [3.563, 0.636, 20.967], [4.966, 9.352, 22.898], [6.442, 5.851, 24.279], [2.482, 0.605, 24.663], [5.294, 7.601, 24.711], [4.911, 7.806, 19.429], [9.105, 0.602, 23.178], [0.941, 9.571, 18.812], [2.44, 2.357, 22.703], [7.692, 5.856, 22.693], [4.844, 3.966, 19.128], [2.872, 6.975, 16.979], [2.482, 7.604, 24.66], [3.854, 7.602, 23.189], [6.49, 7.402, 20.582], [7.77, 5.84, 20.626], [5.295, 4.102, 24.711], [7.734, 7.604, 24.648], [1.512, 5.577, 18.531], [2.16, 9.378, 20.517], [10.066, 0.583, 19.14], [0.04, 7.601, 24.708], [4.966, 2.352, 22.898], [3.154, 9.462, 16.082], [6.442, 9.351, 24.28], [9.105, 7.602, 23.178], [9.047, 5.719, 19.108], [8.576, 0.625, 20.991], [8.936, 7.607, 21.079], [4.966, 5.851, 22.897], [3.853, 4.102, 23.19], [2.44, 9.358, 22.704], [3.663, 3.952, 20.965], [7.798, 6.091, 16.388], [4.116, 5.912, 19.421], [3.462, 1.375, 15.596], [5.452, 6.276, 15.67], [9.849, 5.674, 15.726], [6.349, 6.061, 16.878], [3.44, 4.427, 17.468], [8.954, 0.538, 14.604], [9.644, 0.701, 17.067], [0.452, 1.899, 15.282], [10.193, 7.663, 18.996], [1.278, 7.496, 20.521], [6.08, 4.753, 17.655], [5.688, 7.837, 14.153], [7.142, 6.706, 13.017], [0.471, 9.905, 15.429], [4.207, 0.069, 15.857], [0.056, 7.373, 16.877], [10.146, 0.672, 15.641], [10.108, 4.046, 17.107], [1.985, 2.682, 16.706], [8.894, 2.398, 19.14], [4.975, 0.28, 17.191], [2.412, 5.554, 17.23]]}, "run_times": ["melt and quench of 2 cells with the learned potential PET-MAD, 64 runs (168 atoms): 2,026 to 5,715 s each on 4 vCPUs (AMD EPYC, Intel Xeon).", "r²SCAN relaxation in VASP, 127 runs (168 atoms): 1,042 to 12,945 s each on 16 vCPUs (AMD EPYC, Intel Xeon).", "HSE06 single point in VASP, 4 runs (168 atoms): 2,112 to 3,821 s each on 16 vCPUs (AMD EPYC)."]}